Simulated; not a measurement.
{"formula": "Sr6Bi3O2", "space_group": "I4/mmm", "property": "orbital make-up of the electronic states", "method": {"name": "r²SCAN+rVV10, with Löwdin's projections of the states", "program": "our DFT code", "known_error": "In our tests on 61 crystals, our DFT code and VASP agreed within 0.05 eV on a centre and 1 point on a share nine times in ten, but another choice of orbitals often changes a share by 10 to 60% of itself, and typically moves a centre by 0.1 eV, or by 0.3 for an early metal's d and 0.7 for a metal's p."}, "notes": ["Our DFT code projects the states on free atoms' orbitals, made orthogonal by Löwdin's method, and our own script averages over energy, so counts and shares are approximate.", "A shell's centre is the mean energy of the middle 80% of its filled states, over all its element's atoms, and its marks are the means around their 10% and 90% points. Its count includes its share of the bonds, so a formally empty shell has one too.", "What a shell has below the lowest energy that is counted, as in the 2s bands of N, O and F, is left out, so its count can be short.", "Energies are from the Fermi level, and states are counted down to −12 eV, or −17 for Bi 6s. A shell may have gaps between its marks, so its centre is a mean and needn't be a level. Weight in a distant band can pull a mark far out, and the centre too.", "Densities of states are of both spins, and are converged to about 5%, except beside narrow peaks and in dips. Those at the Fermi level are averaged over about 0.1 eV, so beside a steep edge they take in its tail.", "The rest of the states lies in shells that aren't named, such as most elements' outer s, or in no orbital, as between the atoms. Most metals' empty p shells aren't projected on, so their neighbours' counts and shares take in part of that weight.", "The empty d shell of Sr is projected on for the shares, and not for the counts.", "The d shell of Sr is wide enough to take in part of the neighbours' states, so its weight at the Fermi level can be too high.", "These states are calculated without spin–orbit coupling, which would split Bi 6p."], "values": {"filled_shells": {"Bi 6s": {"electrons_per_atom": 1.8, "centre_eV": -9.51, "lower_mark_eV": -9.7, "upper_mark_eV": -9.4}, "Bi 6p": {"electrons_per_atom": 4.8, "centre_eV": -0.82, "lower_mark_eV": -1.8, "upper_mark_eV": -0.2}, "O 2p": {"electrons_per_atom": 5.4, "centre_eV": -2.49, "lower_mark_eV": -3.0, "upper_mark_eV": -1.8}}, "states_at_the_fermi_level_per_eV_per_atom": 0.47, "mean_states_per_eV_per_atom_in_ranges_from_the_fermi_level": {"−1.5 to 0 eV": 0.89, "−0.3 to 0 eV": 0.62, "0 to 0.3 eV": 0.27, "0 to 1.5 eV": 0.061}, "shares_at_the_fermi_level_percent": {"Bi 6p": 75, "Sr 4d": 20, "O 2p": 3, "the rest": 3}, "states_at_the_fermi_level_per_eV_per_atom_of_its_element": {"Sr 4d": 0.17, "Bi 6s": 0.003, "Bi 6p": 1.3, "O 2p": 0.067}}, "structure": {"cell": {"a": 5.002, "c": 26.972}, "sites": [["Sr", "4e", 0, 0, 0.3065], ["Sr", "8g", 0, 0.5, 0.0858], ["Bi", "2a", 0, 0, 0], ["Bi", "4e", 0, 0, 0.1779], ["O", "4e", 0, 0, 0.3964]], "relaxed_in": "r²SCAN+rVV10", "starting_structure": "a calculated one from the Alexandria database"}, "ground_state": {"method": "r²SCAN+rVV10", "program": "our DFT code", "energy_above_hull_meV_per_atom": 71, "magnetic_order": "none"}, "notes_on_the_results": {"notes": ["Within 1.5 eV of the Fermi level the density of states, per eV and atom and averaged over about 0.1 eV, is highest (1.58) at −0.45 eV. It stays above half of that from −0.78 to −0.23 eV. Within 1.5 eV of the Fermi level it is lowest (0.000) at +1.15 eV.", "The remaining notes are on the crystal's structure and ground state.", "Spin–orbit coupling takes the ground state's density of states at the Fermi level from 0.47 to 0.33 per eV per atom."]}, "run_times": {"this_property": ["Our DFT code, r²SCAN+rVV10 single point with density of states, 2 runs (11 atoms, 7×7×7 k-mesh, 14×14×14 k-mesh for the density of states): 36 to 42 s each on 16 vCPUs (AMD EPYC).", "Of these, the runs added for the analysis of the shells (methods run: r²SCAN+rVV10) used 9.6 vCPU-minutes.", "Of these, the runs added for the analysis of the Fermi level (methods run: r²SCAN+rVV10) used 11 vCPU-minutes.", "A calculation may also rest on runs that weren't added for it."]}}